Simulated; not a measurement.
{"series": "SH on the dangling bonds in a stack of SiO₂ on the polar faces of 4H-SiC", "what_changes": "the site", "about": "These values are gathered from the members' own records, and the series may have further members that aren't given here. A pair of members is compared in the methods that have both. The methods disagree on it if two put it in opposite orders, each by more than any stated margin, and it's otherwise too close to tell if one is within that margin. Signs are counted likewise. A percentage is null where the mean size is within the margin. Agreement between methods doesn't show that they're right.", "quantities": [{"quantity": "the binding energy against the free atoms or radicals, in eV, with the Fermi level at mid-gap in 4H-SiC", "methods_and_checks": ["Plane-wave PAW DFT, with waves that fade out about a cutoff of 510 eV and end at 561, the one k-point (¼, ¼, ¼) and 0.01 eV of Gaussian smearing. The meta-GGA r²SCAN and the screened hybrid HSE06 each relaxed all the atoms, at a fixed lattice. The learned potential PET-MAD proposed the forms. Each defect is in its lowest held charge, and a group such as OH is whole unless a note says otherwise. A layer's band edges are calculated apart, in the same functional on a k-mesh, and lined up by the potential at its inner atoms. They are the bulk material's, and lack a thin layer's confinement, though a monolayer's are those of the lone sheet. A crystal's have r²SCAN's shift from spin–orbit coupling, which nothing else has, and a glass's lie in the tails of its bands. Against 10 measured activation energies of H₂'s reaction with dangling bonds and of the H's loss, with zero-point terms, HSE06 was 0.35 eV off on average (16% of their size). That missed our marks, but beat predicting no change between like cases. The others' mean misses were: HISS 0.36 eV (17%), r²SCAN 0.39 eV (18%). At the Si and Ge of a channel, its barriers counted from H₂ in the gas were on average 0.33 eV too low (21%), and its energies to free an H atom 0.48 eV too high (18%). Some of the measured barriers count from H₂ dissolved in the oxide, which could move that first error by 0.1 eV (6%) either way. Those are all in Si, SiGe, SiC or SiO₂, and no other material's, passivant's or step's energy was checked. r²SCAN's anharmonic X–H stretches were on average 2.6% from 12 measured ones, some of them on free surfaces. That failed our check, as it did no better between like cases than predicting no change. Against 10 measured levels of dangling bonds at Si and SiC under SiO₂, HSE06 was 0.58 eV off on average (28% of the gap). That failed our check, as it did no better between like cases than predicting no change. On Si its +1/0 levels were on average 0.31 eV too low (28%), and its 0/−1 levels 0.13 eV too high (12%). On SiC those of a C adatom over a second-layer C, which may not be the measured centre, were 2.01 eV too high (62%). On the hollow site, which was tried afterwards, its +1/0 level was 0.43 eV too low (13%), and its 0/−1 level 0.92 eV too high (28%). Against 46 measured levels of main-group defects in bulk crystals, placed in the middle of such stacks' channels, HSE06 gave a value for 43, and was 0.13 eV off on average (7% of the gap). That missed our marks, but beat predicting no change between like cases. Against 24 measured levels of transition metals placed likewise, HSE06 was 0.18 eV off on average (13% of the gap). That passed our check. Against 9 measured levels in insulators, which are less surely assigned, HSE06 gave a value for 7, and was 0.54 eV off on average (8% of the insulator's calculated gap), mostly too low. That missed our marks, but beat predicting no change between like cases. Against 36 measured valence offsets at insulators, HSE06 was 0.73 eV off on average (36% of their size), mostly too low. That missed our marks, but beat predicting no change between like cases. HSE06's isotropic hyperfine couplings were a median of 22% from 9 measured ones. That missed our marks, but beat predicting no change between like cases. For SiO₂ on the polar faces of 4H-SiC, the HSE06 barrier for holes from 4H-SiC into amorphous SiO₂, at its (0001) face, is 0.64 eV (23%) under the median of 4 laboratories' measurements, which span 1.1 eV. For SiO₂ on the polar faces of 4H-SiC, the HSE06 barrier for electrons from the valence edge of 4H-SiC into amorphous SiO₂, at its (0001) face, is 0.72 eV (12%) under one laboratory's measurement."], "members": [{"member": "a dangling bond on C, backed by three Si (a C adatom over a second-layer C), at H182, 0.4 Å into the amorphous SiO₂ from interface 1, the Si face, (0001), of 4H-SiC under SiO₂", "note": "At mid-gap HSE06 has the charge +1 when bare, and +1 with the passivant. The stack was built round an H atom at this site, so a larger passivant may have less room than one that was there as the insulator grew. In HSE06 the passivant isn't only a cap, as it also bonds to other atoms: in charge +2 and +1, Si178. Such a charge's energies aren't those of one bond. With the passivant: In HSE06's charge +2 and +1 every held start rebonded, so that the defect left the site at which it was made, or spread into the glass. A level to a charge that stayed includes that rearrangement, which needn't be undone when the carrier returns. With the passivant: In r²SCAN charge 0 lies 0.30 eV lower, by its relaxation alone, once the defect has moved to a site nearby, which isn't counted here.", "HSE06": 1.86, "HISS": 1.93, "r²SCAN": 2.09}, {"member": "a dangling bond on C, backed by three Si, at H185, 1.0 Å into the 4H-SiC from interface 2, the C face, (000-1), of 4H-SiC under SiO₂", "note": "The stack was built round an H atom at this site, so a larger passivant may have less room than one that was there as the insulator grew. With the passivant: In r²SCAN charge +1 lies 0.16 eV lower, by its relaxation alone, once the defect has moved to a site nearby, which isn't counted here.", "HSE06": 0.96, "HISS": 0.91, "r²SCAN": 0.99}, {"member": "a dangling bond on C, backed by three Si, at H187, 0.9 Å into the 4H-SiC from interface 2, the C face, (000-1), of 4H-SiC under SiO₂", "note": "The stack was built round an H atom at this site, so a larger passivant may have less room than one that was there as the insulator grew.", "HSE06": 1.68, "HISS": 1.68, "r²SCAN": 1.72}, {"member": "a dangling bond on Si, backed by three C, at H183, 0.8 Å into the 4H-SiC from interface 1, the Si face, (0001), of 4H-SiC under SiO₂", "note": "At mid-gap HSE06 has the charge +1 when bare, and 0 with the passivant. The stack was built round an H atom at this site, so a larger passivant may have less room than one that was there as the insulator grew. In HSE06 the passivant isn't only a cap, as it also bonds to other atoms: in charge +2, O264; in charge 0, Si211. Such a charge's energies aren't those of one bond.", "HSE06": 1.56, "HISS": 1.56, "r²SCAN": 1.81}, {"member": "a dangling bond on Si, backed by three O, at H189, 4.6 Å into the amorphous SiO₂ from interface 1, the Si face, (0001), of 4H-SiC under SiO₂", "note": "At mid-gap HSE06 has the charge +1 when bare, and 0 with the passivant. The stack was built round an H atom at this site, so a larger passivant may have less room than one that was there as the insulator grew.", "HSE06": 3.16, "HISS": 3.14, "r²SCAN": 3.59}], "agreement": {"margin": 0.05, "all methods": {"on_each_member's_sign": {"agree": 5, "disagree": 0}, "on_each_pair's_order": {"agree": 9, "disagree": 1}}, "HISS against HSE06": {"on_each_member's_sign": {"agree": 5, "disagree": 0}, "on_each_pair's_order": {"agree": 10, "disagree": 0}, "mean_difference": 0.0, "mean_absolute_difference_as_percent_of_the_mean_size": 1.5, "mean_absolute_difference_in_changes_between_members_as_percent_of_their_mean_size": 5.5}, "r²SCAN against HSE06": {"on_each_member's_sign": {"agree": 5, "disagree": 0}, "on_each_pair's_order": {"agree": 9, "disagree": 1}, "mean_difference": 0.196, "mean_absolute_difference_as_percent_of_the_mean_size": 10.6, "mean_absolute_difference_in_changes_between_members_as_percent_of_their_mean_size": 21.5}}}, {"quantity": "the energy that passivation takes up, in eV, with atoms exchanged with their elements and the Fermi level at mid-gap in 4H-SiC", "methods_and_checks": ["Plane-wave PAW DFT, with waves that fade out about a cutoff of 510 eV and end at 561, the one k-point (¼, ¼, ¼) and 0.01 eV of Gaussian smearing. The meta-GGA r²SCAN and the screened hybrid HSE06 each relaxed all the atoms, at a fixed lattice. The learned potential PET-MAD proposed the forms. Each defect is in its lowest held charge, and a group such as OH is whole unless a note says otherwise. A layer's band edges are calculated apart, in the same functional on a k-mesh, and lined up by the potential at its inner atoms. They are the bulk material's, and lack a thin layer's confinement, though a monolayer's are those of the lone sheet. A crystal's have r²SCAN's shift from spin–orbit coupling, which nothing else has, and a glass's lie in the tails of its bands. Against 10 measured activation energies of H₂'s reaction with dangling bonds and of the H's loss, with zero-point terms, HSE06 was 0.35 eV off on average (16% of their size). That missed our marks, but beat predicting no change between like cases. The others' mean misses were: HISS 0.36 eV (17%), r²SCAN 0.39 eV (18%). At the Si and Ge of a channel, its barriers counted from H₂ in the gas were on average 0.33 eV too low (21%), and its energies to free an H atom 0.48 eV too high (18%). Some of the measured barriers count from H₂ dissolved in the oxide, which could move that first error by 0.1 eV (6%) either way. Those are all in Si, SiGe, SiC or SiO₂, and no other material's, passivant's or step's energy was checked. r²SCAN's anharmonic X–H stretches were on average 2.6% from 12 measured ones, some of them on free surfaces. That failed our check, as it did no better between like cases than predicting no change. Against 10 measured levels of dangling bonds at Si and SiC under SiO₂, HSE06 was 0.58 eV off on average (28% of the gap). That failed our check, as it did no better between like cases than predicting no change. On Si its +1/0 levels were on average 0.31 eV too low (28%), and its 0/−1 levels 0.13 eV too high (12%). On SiC those of a C adatom over a second-layer C, which may not be the measured centre, were 2.01 eV too high (62%). On the hollow site, which was tried afterwards, its +1/0 level was 0.43 eV too low (13%), and its 0/−1 level 0.92 eV too high (28%). Against 46 measured levels of main-group defects in bulk crystals, placed in the middle of such stacks' channels, HSE06 gave a value for 43, and was 0.13 eV off on average (7% of the gap). That missed our marks, but beat predicting no change between like cases. Against 24 measured levels of transition metals placed likewise, HSE06 was 0.18 eV off on average (13% of the gap). That passed our check. Against 9 measured levels in insulators, which are less surely assigned, HSE06 gave a value for 7, and was 0.54 eV off on average (8% of the insulator's calculated gap), mostly too low. That missed our marks, but beat predicting no change between like cases. Against 36 measured valence offsets at insulators, HSE06 was 0.73 eV off on average (36% of their size), mostly too low. That missed our marks, but beat predicting no change between like cases. HSE06's isotropic hyperfine couplings were a median of 22% from 9 measured ones. That missed our marks, but beat predicting no change between like cases. For SiO₂ on the polar faces of 4H-SiC, the HSE06 barrier for holes from 4H-SiC into amorphous SiO₂, at its (0001) face, is 0.64 eV (23%) under the median of 4 laboratories' measurements, which span 1.1 eV. For SiO₂ on the polar faces of 4H-SiC, the HSE06 barrier for electrons from the valence edge of 4H-SiC into amorphous SiO₂, at its (0001) face, is 0.72 eV (12%) under one laboratory's measurement."], "members": [{"member": "a dangling bond on C, backed by three Si (a C adatom over a second-layer C), at H182, 0.4 Å into the amorphous SiO₂ from interface 1, the Si face, (0001), of 4H-SiC under SiO₂", "note": "At mid-gap HSE06 has the charge +1 when bare, and +1 with the passivant. The stack was built round an H atom at this site, so a larger passivant may have less room than one that was there as the insulator grew. In HSE06 the passivant isn't only a cap, as it also bonds to other atoms: in charge +2 and +1, Si178. Such a charge's energies aren't those of one bond. With the passivant: In HSE06's charge +2 and +1 every held start rebonded, so that the defect left the site at which it was made, or spread into the glass. A level to a charge that stayed includes that rearrangement, which needn't be undone when the carrier returns. With the passivant: In r²SCAN charge 0 lies 0.30 eV lower, by its relaxation alone, once the defect has moved to a site nearby, which isn't counted here.", "HSE06": -0.52, "HISS": -0.69, "r²SCAN": -0.64}, {"member": "a dangling bond on C, backed by three Si, at H185, 1.0 Å into the 4H-SiC from interface 2, the C face, (000-1), of 4H-SiC under SiO₂", "note": "The stack was built round an H atom at this site, so a larger passivant may have less room than one that was there as the insulator grew. With the passivant: In r²SCAN charge +1 lies 0.16 eV lower, by its relaxation alone, once the defect has moved to a site nearby, which isn't counted here.", "HSE06": 0.39, "HISS": 0.33, "r²SCAN": 0.45}, {"member": "a dangling bond on C, backed by three Si, at H187, 0.9 Å into the 4H-SiC from interface 2, the C face, (000-1), of 4H-SiC under SiO₂", "note": "The stack was built round an H atom at this site, so a larger passivant may have less room than one that was there as the insulator grew.", "HSE06": -0.33, "HISS": -0.45, "r²SCAN": -0.28}, {"member": "a dangling bond on Si, backed by three C, at H183, 0.8 Å into the 4H-SiC from interface 1, the Si face, (0001), of 4H-SiC under SiO₂", "note": "At mid-gap HSE06 has the charge +1 when bare, and 0 with the passivant. The stack was built round an H atom at this site, so a larger passivant may have less room than one that was there as the insulator grew. In HSE06 the passivant isn't only a cap, as it also bonds to other atoms: in charge +2, O264; in charge 0, Si211. Such a charge's energies aren't those of one bond.", "HSE06": -0.21, "HISS": -0.32, "r²SCAN": -0.37}, {"member": "a dangling bond on Si, backed by three O, at H189, 4.6 Å into the amorphous SiO₂ from interface 1, the Si face, (0001), of 4H-SiC under SiO₂", "note": "At mid-gap HSE06 has the charge +1 when bare, and 0 with the passivant. The stack was built round an H atom at this site, so a larger passivant may have less room than one that was there as the insulator grew.", "HSE06": -1.82, "HISS": -1.9, "r²SCAN": -2.15}], "agreement": {"margin": 0.05, "all methods": {"on_each_member's_sign": {"agree": 5, "disagree": 0}, "on_each_pair's_order": {"agree": 9, "disagree": 1}}, "HISS against HSE06": {"on_each_member's_sign": {"agree": 5, "disagree": 0}, "on_each_pair's_order": {"agree": 10, "disagree": 0}, "mean_difference": -0.108, "mean_absolute_difference_as_percent_of_the_mean_size": 16.5, "mean_absolute_difference_in_changes_between_members_as_percent_of_their_mean_size": 5.5}, "r²SCAN against HSE06": {"on_each_member's_sign": {"agree": 5, "disagree": 0}, "on_each_pair's_order": {"agree": 9, "disagree": 1}, "mean_difference": -0.1, "mean_absolute_difference_as_percent_of_the_mean_size": 22.0, "mean_absolute_difference_in_changes_between_members_as_percent_of_their_mean_size": 20.9}}}, {"quantity": "the level +2/+1 with the passivant, in eV over the valence edge of 4H-SiC", "methods_and_checks": ["Plane-wave PAW DFT, with waves that fade out about a cutoff of 510 eV and end at 561, the one k-point (¼, ¼, ¼) and 0.01 eV of Gaussian smearing. The meta-GGA r²SCAN and the screened hybrid HSE06 each relaxed all the atoms, at a fixed lattice. The learned potential PET-MAD proposed the forms. Each defect is in its lowest held charge, and a group such as OH is whole unless a note says otherwise. A layer's band edges are calculated apart, in the same functional on a k-mesh, and lined up by the potential at its inner atoms. They are the bulk material's, and lack a thin layer's confinement, though a monolayer's are those of the lone sheet. A crystal's have r²SCAN's shift from spin–orbit coupling, which nothing else has, and a glass's lie in the tails of its bands. Against 10 measured activation energies of H₂'s reaction with dangling bonds and of the H's loss, with zero-point terms, HSE06 was 0.35 eV off on average (16% of their size). That missed our marks, but beat predicting no change between like cases. The others' mean misses were: HISS 0.36 eV (17%), r²SCAN 0.39 eV (18%). At the Si and Ge of a channel, its barriers counted from H₂ in the gas were on average 0.33 eV too low (21%), and its energies to free an H atom 0.48 eV too high (18%). Some of the measured barriers count from H₂ dissolved in the oxide, which could move that first error by 0.1 eV (6%) either way. Those are all in Si, SiGe, SiC or SiO₂, and no other material's, passivant's or step's energy was checked. r²SCAN's anharmonic X–H stretches were on average 2.6% from 12 measured ones, some of them on free surfaces. That failed our check, as it did no better between like cases than predicting no change. Against 10 measured levels of dangling bonds at Si and SiC under SiO₂, HSE06 was 0.58 eV off on average (28% of the gap). That failed our check, as it did no better between like cases than predicting no change. On Si its +1/0 levels were on average 0.31 eV too low (28%), and its 0/−1 levels 0.13 eV too high (12%). On SiC those of a C adatom over a second-layer C, which may not be the measured centre, were 2.01 eV too high (62%). On the hollow site, which was tried afterwards, its +1/0 level was 0.43 eV too low (13%), and its 0/−1 level 0.92 eV too high (28%). Against 46 measured levels of main-group defects in bulk crystals, placed in the middle of such stacks' channels, HSE06 gave a value for 43, and was 0.13 eV off on average (7% of the gap). That missed our marks, but beat predicting no change between like cases. Against 24 measured levels of transition metals placed likewise, HSE06 was 0.18 eV off on average (13% of the gap). That passed our check. Against 9 measured levels in insulators, which are less surely assigned, HSE06 gave a value for 7, and was 0.54 eV off on average (8% of the insulator's calculated gap), mostly too low. That missed our marks, but beat predicting no change between like cases. Against 36 measured valence offsets at insulators, HSE06 was 0.73 eV off on average (36% of their size), mostly too low. That missed our marks, but beat predicting no change between like cases. HSE06's isotropic hyperfine couplings were a median of 22% from 9 measured ones. That missed our marks, but beat predicting no change between like cases. For SiO₂ on the polar faces of 4H-SiC, the HSE06 barrier for holes from 4H-SiC into amorphous SiO₂, at its (0001) face, is 0.64 eV (23%) under the median of 4 laboratories' measurements, which span 1.1 eV. For SiO₂ on the polar faces of 4H-SiC, the HSE06 barrier for electrons from the valence edge of 4H-SiC into amorphous SiO₂, at its (0001) face, is 0.72 eV (12%) under one laboratory's measurement."], "members": [{"member": "a dangling bond on C, backed by three Si (a C adatom over a second-layer C), at H182, 0.4 Å into the amorphous SiO₂ from interface 1, the Si face, (0001), of 4H-SiC under SiO₂", "note": "The stack was built round an H atom at this site, so a larger passivant may have less room than one that was there as the insulator grew. In HSE06 the passivant isn't only a cap, as it also bonds to other atoms: in charge +2 and +1, Si178. Such a charge's energies aren't those of one bond. With the passivant: In HSE06's charge +2 and +1 every held start rebonded, so that the defect left the site at which it was made, or spread into the glass. A level to a charge that stayed includes that rearrangement, which needn't be undone when the carrier returns. With the passivant: In r²SCAN charge 0 lies 0.30 eV lower, by its relaxation alone, once the defect has moved to a site nearby, which isn't counted here.", "HSE06": 0.81, "HISS": 1.06, "TASK": 0.36, "r²SCAN": 0.31}, {"member": "a dangling bond on C, backed by three Si, at H187, 0.9 Å into the 4H-SiC from interface 2, the C face, (000-1), of 4H-SiC under SiO₂", "note": "The stack was built round an H atom at this site, so a larger passivant may have less room than one that was there as the insulator grew.", "HSE06": -0.45, "HISS": -0.58, "TASK": -0.39}, {"member": "a dangling bond on Si, backed by three C, at H183, 0.8 Å into the 4H-SiC from interface 1, the Si face, (0001), of 4H-SiC under SiO₂", "note": "The stack was built round an H atom at this site, so a larger passivant may have less room than one that was there as the insulator grew. In HSE06 the passivant isn't only a cap, as it also bonds to other atoms: in charge +2, O264; in charge 0, Si211. Such a charge's energies aren't those of one bond.", "HSE06": -0.28, "HISS": -0.13, "TASK": -0.86}], "agreement": {"margin": 0.05, "HISS against HSE06": {"on_each_member's_sign": {"agree": 3, "disagree": 0}, "on_each_pair's_order": {"agree": 3, "disagree": 0}, "mean_difference": 0.09, "mean_absolute_difference_as_percent_of_the_mean_size": 34.4, "mean_absolute_difference_in_changes_between_members_as_percent_of_their_mean_size": 30.2}, "TASK against HSE06": {"on_each_member's_sign": {"agree": 3, "disagree": 0}, "on_each_pair's_order": {"agree": 2, "disagree": 1}, "mean_difference": -0.323, "mean_absolute_difference_as_percent_of_the_mean_size": 70.8, "mean_absolute_difference_in_changes_between_members_as_percent_of_their_mean_size": 50.8}}}, {"quantity": "the level +1/0 with the passivant, in eV over the valence edge of 4H-SiC", "methods_and_checks": ["Plane-wave PAW DFT, with waves that fade out about a cutoff of 510 eV and end at 561, the one k-point (¼, ¼, ¼) and 0.01 eV of Gaussian smearing. The meta-GGA r²SCAN and the screened hybrid HSE06 each relaxed all the atoms, at a fixed lattice. The learned potential PET-MAD proposed the forms. Each defect is in its lowest held charge, and a group such as OH is whole unless a note says otherwise. A layer's band edges are calculated apart, in the same functional on a k-mesh, and lined up by the potential at its inner atoms. They are the bulk material's, and lack a thin layer's confinement, though a monolayer's are those of the lone sheet. A crystal's have r²SCAN's shift from spin–orbit coupling, which nothing else has, and a glass's lie in the tails of its bands. Against 10 measured activation energies of H₂'s reaction with dangling bonds and of the H's loss, with zero-point terms, HSE06 was 0.35 eV off on average (16% of their size). That missed our marks, but beat predicting no change between like cases. The others' mean misses were: HISS 0.36 eV (17%), r²SCAN 0.39 eV (18%). At the Si and Ge of a channel, its barriers counted from H₂ in the gas were on average 0.33 eV too low (21%), and its energies to free an H atom 0.48 eV too high (18%). Some of the measured barriers count from H₂ dissolved in the oxide, which could move that first error by 0.1 eV (6%) either way. Those are all in Si, SiGe, SiC or SiO₂, and no other material's, passivant's or step's energy was checked. r²SCAN's anharmonic X–H stretches were on average 2.6% from 12 measured ones, some of them on free surfaces. That failed our check, as it did no better between like cases than predicting no change. Against 10 measured levels of dangling bonds at Si and SiC under SiO₂, HSE06 was 0.58 eV off on average (28% of the gap). That failed our check, as it did no better between like cases than predicting no change. On Si its +1/0 levels were on average 0.31 eV too low (28%), and its 0/−1 levels 0.13 eV too high (12%). On SiC those of a C adatom over a second-layer C, which may not be the measured centre, were 2.01 eV too high (62%). On the hollow site, which was tried afterwards, its +1/0 level was 0.43 eV too low (13%), and its 0/−1 level 0.92 eV too high (28%). Against 46 measured levels of main-group defects in bulk crystals, placed in the middle of such stacks' channels, HSE06 gave a value for 43, and was 0.13 eV off on average (7% of the gap). That missed our marks, but beat predicting no change between like cases. Against 24 measured levels of transition metals placed likewise, HSE06 was 0.18 eV off on average (13% of the gap). That passed our check. Against 9 measured levels in insulators, which are less surely assigned, HSE06 gave a value for 7, and was 0.54 eV off on average (8% of the insulator's calculated gap), mostly too low. That missed our marks, but beat predicting no change between like cases. Against 36 measured valence offsets at insulators, HSE06 was 0.73 eV off on average (36% of their size), mostly too low. That missed our marks, but beat predicting no change between like cases. HSE06's isotropic hyperfine couplings were a median of 22% from 9 measured ones. That missed our marks, but beat predicting no change between like cases. For SiO₂ on the polar faces of 4H-SiC, the HSE06 barrier for holes from 4H-SiC into amorphous SiO₂, at its (0001) face, is 0.64 eV (23%) under the median of 4 laboratories' measurements, which span 1.1 eV. For SiO₂ on the polar faces of 4H-SiC, the HSE06 barrier for electrons from the valence edge of 4H-SiC into amorphous SiO₂, at its (0001) face, is 0.72 eV (12%) under one laboratory's measurement."], "members": [{"member": "a dangling bond on C, backed by three Si (a C adatom over a second-layer C), at H182, 0.4 Å into the amorphous SiO₂ from interface 1, the Si face, (0001), of 4H-SiC under SiO₂", "note": "The stack was built round an H atom at this site, so a larger passivant may have less room than one that was there as the insulator grew. In HSE06 the passivant isn't only a cap, as it also bonds to other atoms: in charge +2 and +1, Si178. Such a charge's energies aren't those of one bond. With the passivant: In HSE06's charge +2 and +1 every held start rebonded, so that the defect left the site at which it was made, or spread into the glass. A level to a charge that stayed includes that rearrangement, which needn't be undone when the carrier returns. With the passivant: In r²SCAN charge 0 lies 0.30 eV lower, by its relaxation alone, once the defect has moved to a site nearby, which isn't counted here.", "HSE06": 2.03, "HISS": 2.41, "TASK": 1.88, "r²SCAN": 1.76}, {"member": "a dangling bond on C, backed by three Si, at H185, 1.0 Å into the 4H-SiC from interface 2, the C face, (000-1), of 4H-SiC under SiO₂", "note": "The stack was built round an H atom at this site, so a larger passivant may have less room than one that was there as the insulator grew. With the passivant: In r²SCAN charge +1 lies 0.16 eV lower, by its relaxation alone, once the defect has moved to a site nearby, which isn't counted here.", "HSE06": 0.23, "HISS": 0.39, "TASK": -0.11, "r²SCAN": -0.03}, {"member": "a dangling bond on C, backed by three Si, at H187, 0.9 Å into the 4H-SiC from interface 2, the C face, (000-1), of 4H-SiC under SiO₂", "note": "The stack was built round an H atom at this site, so a larger passivant may have less room than one that was there as the insulator grew.", "HSE06": 0.41, "HISS": 0.57, "TASK": 0.07, "r²SCAN": 0.12}, {"member": "a dangling bond on Si, backed by three C, at H183, 0.8 Å into the 4H-SiC from interface 1, the Si face, (0001), of 4H-SiC under SiO₂", "note": "The stack was built round an H atom at this site, so a larger passivant may have less room than one that was there as the insulator grew. In HSE06 the passivant isn't only a cap, as it also bonds to other atoms: in charge +2, O264; in charge 0, Si211. Such a charge's energies aren't those of one bond.", "HSE06": 0.2, "HISS": 0.49, "TASK": -0.36, "r²SCAN": -0.11}], "agreement": {"margin": 0.05, "HISS against HSE06": {"on_each_member's_sign": {"agree": 4, "disagree": 0}, "on_each_pair's_order": {"agree": 5, "disagree": 0, "too_close_to_tell": 1}, "mean_difference": 0.248, "mean_absolute_difference_as_percent_of_the_mean_size": 34.5, "mean_absolute_difference_in_changes_between_members_as_percent_of_their_mean_size": 13.9}, "TASK against HSE06": {"on_each_member's_sign": {"agree": 2, "disagree": 2}, "on_each_pair's_order": {"agree": 5, "disagree": 0, "too_close_to_tell": 1}, "mean_difference": -0.347, "mean_absolute_difference_as_percent_of_the_mean_size": 48.4, "mean_absolute_difference_in_changes_between_members_as_percent_of_their_mean_size": 21.7}, "r²SCAN against HSE06": {"on_each_member's_sign": {"agree": 2, "disagree": 1, "too_close_to_tell": 1}, "on_each_pair's_order": {"agree": 5, "disagree": 0, "too_close_to_tell": 1}, "mean_difference": -0.282, "mean_absolute_difference_as_percent_of_the_mean_size": 39.4, "mean_absolute_difference_in_changes_between_members_as_percent_of_their_mean_size": 3.0}}}]}